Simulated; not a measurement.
{"formula": "Ba2PN3", "space_group": "Cmcm", "property": "electric field gradients and quadrupole couplings", "method": {"name": "r²SCAN", "program": "dft", "known_error": "In our tests on 74 crystals, 83 quadrupole couplings of various elements lay typically 10% from the measured ones, and within 25% four times in five, though small ones can be far off."}, "notes": ["The gradients are for atoms at rest. Vzz is the tensor's principal value of largest size. A coupling is the size of eQVzz/h, for the isotope's tabulated quadrupole moment Q (Stone, IAEA, INDC(NDS)-0833, 2021). A site's number counts its element's sites in the structure's order.", "The remaining notes are on the crystal's structure and ground state.", "The gap in r²SCAN is typically 20 to 30% too narrow, by our tests."], "caution": "Some of these results are doubtful; see the notes after them.", "structure": {"cell": {"a": 12.145, "b": 6.192, "c": 5.508}, "sites": [["Ba", "8g", 0.1491, 0.267, 0.25], ["P", "4c", 0, 0.8329, 0.25], ["N", "4a", 0, 0, 0], ["N", "8g", 0.1165, 0.7049, 0.25]], "relaxed_in": "r²SCAN", "starting_structure": "a guess, made by putting other elements into another crystal's structure, and relaxing or resizing it with learned potentials"}, "values": {"sites": {"Ba": {"Vzz_1e21_V_per_m2": 12.8, "asymmetry": 0.91, "isotope": "137Ba", "quadrupole_coupling_size_MHz": 73.2, "highest_NQR_line_MHz": 41.3}, "P": {"Vzz_1e21_V_per_m2": -7.54, "asymmetry": 0.37}, "N1": {"Vzz_1e21_V_per_m2": 6.39, "asymmetry": 0.53, "Vzz_axis": "towards a neighbouring P", "isotope": "14N", "quadrupole_coupling_size_MHz": 3.16, "highest_NQR_line_MHz": 2.78}, "N2": {"Vzz_1e21_V_per_m2": 3.12, "asymmetry": 0.48, "Vzz_axis": "towards a neighbouring P", "isotope": "14N", "quadrupole_coupling_size_MHz": 1.54, "highest_NQR_line_MHz": 1.34}}}, "ground_state": {"method": "r²SCAN", "program": "dft", "energy_above_hull_meV_per_atom": 99, "magnetic_order": "none"}, "notes_on_the_results": {"notes": ["By Löwdin's projections, N1's p orbital along the axis of Vzz holds 1.29 electrons, and the two across it 1.58 each on average; N2's p orbital along the axis of Vzz holds 1.34 electrons, and the two across it 1.51 each on average. These counts move charge from anions to cations, so they compare only between sites with like neighbours, and to about 0.03 electron. In our tests such counts followed large changes of a gradient, but not always those of about 10%.", "Where the asymmetry is near 1, Vzz's sign and axis say little.", "The remaining notes are on the crystal's structure and ground state.", "The crystal lies 99 meV per atom above another structure of this formula, one built by analogy with a form of Sr₂CrN₃, in space group P-1."]}, "run_times": {"this_property": ["r²SCAN single point with electric field gradients (12 atoms, 200 k-points): 16 s on 4 vCPUs (Intel Xeon).", "r²SCAN single point (12 atoms, 200 k-points): 21 s on 4 vCPUs (Intel Xeon).", "Together these used 2.5 vCPU-minutes."]}}